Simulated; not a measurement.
{"formula": "Nb2Ru3Ga", "space_group": "P4/mmm", "property": "magnetic ground state among collinear orders", "method": {"name": "r²SCAN", "program": "dft", "known_error": "On metals with no moment on V to Ni or in an f shell in our tests, it told rightly whether a magnet has a net moment or is an antiferromagnet in 4 of 7, gave moments to 7 of 18 that have no magnetic order, and made weak magnets' moments several times too large. Its competing phases and elements may have used any of our builds. Put on one zero, their energies agreed within 0.13 meV per atom in nine of ten, but about one magnetic run in fifty ended in another state."}, "notes": ["The moments are spins alone, and a site's is that within a sphere whose radius is about 0.4 of its atom's shortest bond.", "A label such as Ru1 counts that element's sites, in the structure's order.", "The polarisation is averaged over about 0.1 eV."], "caution": "Some of these results are doubtful; see the notes after them.", "values": {"magnetic_order": "ferromagnetic", "kind_of_order_is_decided_in_this_method": false, "net_moment_μB_per_formula_unit": 0.2, "magnetisation_T": 0.025, "site_moments_μB": {"Ru1": 0.19}, "spin_polarisation_at_fermi_level_percent": 29, "list_of_orders": [{"order": "parallel spins", "energy_meV_per_magnetic_atom": 0}, {"order": "no moments", "energy_meV_per_magnetic_atom": 0.0}, {"order": "spins opposed in all of the Ru1–Ru1 pairs at 9.20 Å", "energy_meV_per_magnetic_atom": 0.6}]}, "structure": {"cell": {"a": 3.13, "c": 9.204}, "sites": [["Nb", "2g", 0, 0, 0.1746], ["Ru", "1c", 0.5, 0.5, 0], ["Ru", "2h", 0.5, 0.5, 0.34], ["Ga", "1b", 0, 0, 0.5]], "relaxed_in": "r²SCAN", "starting_structure": "a calculated one from the Alexandria database"}, "ground_state": {"method": "r²SCAN", "program": "dft", "energy_above_hull_meV_per_atom": 100}, "notes_on_the_results": {"notes": ["By their coarse meshes of k-points, the list's energies can be several meV off.", "The magnetic order is undecided, since the lowest states are too close to rank with confidence. The values are for one of them. DFT often gives a metal weak moments that the real one lacks, so this one's may not be real.", "This is the lowest state found from seven collinear starts. The list's distances and energies, per magnetic atom, are from rougher runs with fewer k-points, on the structure relaxed from parallel spins. With the two compared states relaxed and with the full k-points, the best other state lies 0.2 meV per magnetic atom higher. The atoms that count as magnetic here are 1/3 of the Ru."]}}